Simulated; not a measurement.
{"formula": "Zr2PTe2", "space_group": "R-3m", "property": "electric field gradients and quadrupole couplings", "method": {"name": "r²SCAN+rVV10", "program": "dft", "known_error": "In our tests on 74 crystals, 83 quadrupole couplings of various elements lay typically 10% from the measured ones, and within 25% four times in five, though small ones can be far off."}, "notes": ["The gradients are for atoms at rest. Vzz is the tensor's principal value of largest size. A coupling is the size of eQVzz/h, for the isotope's tabulated quadrupole moment Q (Stone, IAEA, INDC(NDS)-0833, 2021).", "Spin–orbit coupling is left out, which can move the gradients at and beside Te. In our tests it moved some heavy elements' by next to nothing, and Bi's in Bi₂Se₃ by over half."], "caution": "Some of these results are doubtful; see the notes after them.", "structure": {"cell": {"a": 3.835, "c": 29.634}, "sites": [["Zr", "6c", 0, 0, 0.3821], ["P", "3a", 0, 0, 0], ["Te", "6c", 0, 0, 0.2213]], "relaxed_in": "r²SCAN+rVV10", "starting_structure": "a calculated one from the Materials Project"}, "values": {"sites": {"Zr": {"Vzz_1e21_V_per_m2": -2.7, "asymmetry": 0.0, "Vzz_axis": "along c", "isotope": "91Zr", "quadrupole_coupling_size_MHz": 11.5, "highest_NQR_line_MHz": 3.45}, "P": {"Vzz_1e21_V_per_m2": -0.69, "asymmetry": 0.0}, "Te": {"Vzz_1e21_V_per_m2": -4.42, "asymmetry": 0.0}}}, "ground_state": {"method": "r²SCAN+rVV10", "program": "dft", "energy_above_hull_meV_per_atom": 0, "magnetic_order": "none"}, "notes_on_the_results": {"notes": ["At P and Te, a coarser mesh of k-points may change the gradient by up to a quarter, or by 0.04 × 10²¹ V/m² where it is small."]}, "run_times": {"this_property": ["r²SCAN+rVV10 single point with electric field gradients, 2 runs (5 atoms): 7 s (2,000 k-points) and 13 s (3,969 k-points) on 16 vCPUs (AMD EPYC)."]}}